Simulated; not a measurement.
{"title": "Diffusion of H through ordered TiTaN₂, as an interstitial", "series": ["H in conducting nitrides, between the sites", "Light impurities in ordered TiTaN₂, between the sites"], "method": "Plane-wave PAW DFT in VASP 6.6.1, in a neutral periodic cell of the ideal crystal, of fixed size, with no spin–orbit coupling. The supercells have no spin, though PBEsol tested the guest's main structures for a moment. The learned potentials PET-OMat-S 1.0 and PET-MAD-S 1.6 proposed structures and shaped the optimiser's steps, and give none of the values. r²SCAN relaxed them with quicker settings: a coarse 2×2×2 k-mesh, a smearing of 0.2 eV, a cutoff of 400 eV, and softer PAW datasets, some with fewer semicore shells. Those also gave the guest's force constants, by central differences with the host held still. Its final energies are single points at 500 eV, with the recommended or harder datasets, on a 5×5×5 mesh in the coarse mesh's density (Harris's energy), extrapolated from a smearing of 0.1 eV to none. For those each structure was given any symmetry that it had within 0.1 Å, and stretched to those datasets' lattice, which was relaxed at 800 eV. r²SCAN+rVV10, PBEsol and RPBE gave single points at those structures on the coarse mesh, stretched to each one's own lattice (for r²SCAN+rVV10 only to first order, by the pressure), and take r²SCAN's correction for the mesh and its force constants. Each relaxed its own gases and elements.", "search": "Between them the potentials found 33 forms and tried 187 paths. r²SCAN's runs on those that could matter numbered 26 for single points, 4 for relaxations and 12 for searches for saddles. Each new saddle that converged was followed down to its ends. Twenty random cases were searched again, harder and from another seed but with the same potentials. They gave no path that was over 0.02 eV (1%) lower. The guest may push out a host atom that stays near, but the crystal has no other defect. In a real film, grain boundaries are often much faster than the lattice.", "definitions": "A migration barrier is the highest saddle of the lowest path found on which the guest can travel without end in those directions, over its lowest form. Directions are on the conventional cell's three axes. The diffusivity is a lone interstitial's, from harmonic transition-state theory for each hop found, summed over the crystal's network of them. It counts only the guest's own vibrations, and leaves out the host's, tunnelling, recrossing, expansion, melting and changes of phase. The theory fails where a barrier is under a few kT, and an error of 0.1 eV is 0.75 decades at 400 °C. The activation energy and D₀ are those of the tangent to ln D against 1/kT. The permeability is the interstitials' steady flux times a film's thickness, with 1 bar of each named gas on one side and no guest on the other. It assumes a dilute solution, surfaces in equilibrium with the gases, and that no compound of the guest forms, so under a reactive gas it's only a coefficient, to be scaled down to the guest's real activity. A relaxation volume is the defect's swelling of the crystal at a fixed shape: the rise in the cell's pressure times its volume, over the bulk modulus for an even scaling of the perfect crystal. A free crystal's can differ much where the crystal is anisotropic or its atoms shift under pressure, and a small one even in sign. The strain energy is roughly what the even swelling would release, and hasn't been taken off.", "known_errors": "The main method was set against measurements of hydrogen in compounds: 1 of its activation energies was off by 22% (0.10 eV too high). That had too few cases for a verdict. Any other quantity here is unchecked. In tests, a still finer mesh moved barriers by up to 0.04 eV (3%) in eight cases, harder datasets at 600 eV by up to 0.01 eV (1%) in six, and a self-consistent density by as much in five. The fine mesh's own correction can be 0.2 eV (about 10%), so the path that the coarse one chose may not be quite the lowest. The cell's size wasn't tested. Relaxation volumes come from the coarse mesh, and were up to 12% off for five interstitials, and probably about 20% for copper's vacancy, though one doubtful test gave 50%. A hop that seemed to lie well under the highest had only one single point, which can miss its top.", "doubts": ["Some of these results are doubtful; see the notes after them."], "host": {"name": "ordered TiTaN₂", "structure": "rock salt with its two metals in the γ-LiFeO₂ order, as a model of the random alloy", "space_group": "I4_1/amd (141)", "r²SCAN lattice constants, Å": [4.325, 4.325, 8.662], "r²SCAN bulk modulus, under a uniform stretch with no relaxation, GPa": 323, "supercell": "128 sites, about 12 Å or more from their images", "formation energy, eV per atom": {"r²SCAN": -1.48, "r²SCAN+rVV10": -1.56, "PBEsol": -1.53, "RPBE": -1.12}, "r²SCAN mean Bader charges, e": {"Ti": 1.72, "Ta": 2.0, "N": -1.86}}, "traps": "In r²SCAN, the N vacancy binds this guest by 2.31 eV. In r²SCAN, the Ta vacancy binds this guest by 1.03 eV. That vacancy isn't a plain one: when alone a host atom takes another element's site, and with the guest a host atom takes another element's site. In r²SCAN, the Ti vacancy binds this guest by 1.07 eV. That vacancy isn't a plain one: with the guest a host atom leaves its site. With vacancies in equilibrium, r²SCAN has at most about 10^-13 of the guests as interstitials at 400 °C. So a measured diffusivity would be that much lower, unless the guest moves faster with vacancies, which wasn't calculated. Such traps lower the effective diffusivity, but not the steady permeation by interstitials.", "values": {"migration barrier within the (0 0 1) plane, eV": {"static": {"r²SCAN": 0.79, "r²SCAN+rVV10": 0.8, "PBEsol": 0.65, "RPBE": 0.71}, "with zero-point energies": {"r²SCAN": 0.68, "r²SCAN+rVV10": 0.69, "PBEsol": 0.54, "RPBE": 0.59}}, "migration barrier in all three dimensions, eV": {"static": {"r²SCAN": 1.02, "r²SCAN+rVV10": 1.03, "PBEsol": 0.77, "RPBE": 0.8}, "with zero-point energies": {"r²SCAN": 0.97, "r²SCAN+rVV10": 0.98, "PBEsol": 0.71, "RPBE": 0.74}}, "agreement": "r²SCAN, r²SCAN+rVV10, PBEsol and RPBE put the lowest static barrier from 0.65 to 0.80 eV, a spread of 19% of r²SCAN's value.", "directions": "At its barrier, travel within the (0 0 1) plane is by separate channels or layers that run different ways, and one guest keeps to one of them. They meet 1.00 eV over the lowest form, in r²SCAN with the quicker settings.", "diffusivity in the fastest direction": {"direction, in r²SCAN at 400 °C": "within the (0 0 1) plane", "log₁₀ D, with D in m²/s": {"100 °C": {"r²SCAN": -16.3, "r²SCAN+rVV10": -16.4, "PBEsol": -14.3, "RPBE": -15.1}, "400 °C": {"r²SCAN": -12.0, "r²SCAN+rVV10": -12.1, "PBEsol": -10.8, "RPBE": -11.2}, "800 °C": {"r²SCAN": -9.9, "r²SCAN+rVV10": -10.0, "PBEsol": -9.2, "RPBE": -9.4}}, "activation energy at 400 °C, eV": {"r²SCAN": 0.72, "r²SCAN+rVV10": 0.73, "PBEsol": 0.59, "RPBE": 0.65}, "log₁₀ D₀ at 400 °C, with D₀ in m²/s": {"r²SCAN": -6.6, "r²SCAN+rVV10": -6.6, "PBEsol": -6.4, "RPBE": -6.4}}, "diffusivity in the slowest direction": {"direction, in r²SCAN at 400 °C": "along [0 0 1]", "log₁₀ D, with D in m²/s": {"100 °C": {"r²SCAN": -19.5, "r²SCAN+rVV10": -19.6, "PBEsol": -16.1, "RPBE": -16.5}, "400 °C": {"r²SCAN": -13.4, "r²SCAN+rVV10": -13.5, "PBEsol": -11.5, "RPBE": -11.8}, "800 °C": {"r²SCAN": -10.6, "r²SCAN+rVV10": -10.6, "PBEsol": -9.4, "RPBE": -9.5}}, "activation energy at 400 °C, eV": {"r²SCAN": 1.02, "r²SCAN+rVV10": 1.03, "PBEsol": 0.76, "RPBE": 0.79}, "log₁₀ D₀ at 400 °C, with D₀ in m²/s": {"r²SCAN": -5.8, "r²SCAN+rVV10": -5.8, "PBEsol": -5.8, "RPBE": -5.8}}, "r²SCAN's diffusivity of deuterium over that of H": {"100 °C": 0.4, "400 °C": 0.6, "800 °C": 0.68}, "log₁₀ of the permeability in the fastest direction, in atoms m⁻¹ s⁻¹": {"under H₂": {"100 °C": {"r²SCAN": -18.1, "r²SCAN+rVV10": -18.4, "PBEsol": -21.7, "RPBE": -21.7}, "400 °C": {"r²SCAN": -1.7, "r²SCAN+rVV10": -1.9, "PBEsol": -3.7, "RPBE": -3.6}, "800 °C": {"r²SCAN": 5.9, "r²SCAN+rVV10": 5.8, "PBEsol": 4.7, "RPBE": 4.8}}}}, "the lowest form, in r²SCAN": {"form": "The guest lies 1.83 Å from the nearest site, which is one of N.", "guest's nearest atoms' distances, Å": {"Ta": [1.8, 1.83], "Ti": [1.8, 1.82], "N": [1.99, 2.01, 2.07, 2.08]}, "guest's Bader charge, e": -0.45, "guest's Bader volume, Å³": 2.9, "quanta of the guest's vibrations, meV": [172, 186, 204], "relaxation volume, Å³": 4.5, "strain energy of the fixed cell, eV": 0.02, "atoms around the guest (x y z from it, Å)": "Ta -1.09 -0.99 1.03; Ti 0.99 -1.08 -1.05; Ti 1.02 1.05 1.08; Ta -1.10 1.03 -1.05; N 1.11 1.20 -1.13; N 1.14 -1.21 1.14; N -1.21 1.17 1.21; N -1.22 -1.20 -1.19; N 1.06 -1.05 -3.16"}, "the highest saddle for travel within the (0 0 1) plane, in r²SCAN": {"on a hop in which": "the guest moves 0.96 Å", "form": "The guest lies 1.23 Å from the nearest site, which is one of N.", "guest's nearest atoms' distances, Å": {"N": [1.27]}, "guest's Bader charge, e": -0.08, "guest's Bader volume, Å³": 2.5, "quanta of the guest's vibrations across the path, meV": [161, 177], "relaxation volume, Å³": 4.9, "strain energy of the fixed cell, eV": 0.02, "atoms around the guest (x y z from it, Å)": "N 0.75 0.71 0.73; Ti -1.57 0.62 0.73; Ti 0.78 0.69 -1.60; Ta 0.74 -1.64 0.80; N -1.45 0.77 -1.49; N 0.79 -1.51 -1.45; N -1.47 -1.56 0.84; Ta -1.34 -1.36 -1.31; Ti 2.91 0.75 0.71; Ta 0.76 0.73 2.92; Ta 0.75 2.91 0.77; N -1.42 2.81 0.73; N 0.76 2.85 -1.43; N -1.43 0.70 2.89; N 2.92 0.68 -1.40; N 2.90 -1.45 0.72; N 0.76 -1.41 2.96"}, "the highest saddle for travel in all three dimensions, in r²SCAN": {"on a hop in which": "the guest moves 2.18 Å", "form": "The guest lies 1.42 Å from the nearest site, which is one of Ti.", "guest's nearest atoms' distances, Å": {"Ti": [1.6], "Ta": [1.67], "N": [1.82, 1.82]}, "guest's Bader charge, e": -0.35, "guest's Bader volume, Å³": 3.2, "quanta of the guest's vibrations across the path, meV": [137, 318], "relaxation volume, Å³": 5.5, "strain energy of the fixed cell, eV": 0.02, "atoms around the guest (x y z from it, Å)": "Ti 1.13 -1.13 0.00; Ta -1.18 1.18 0.00; N -1.40 -1.17 0.01; N 1.17 1.40 -0.01; N 0.99 -0.97 -2.09; N 0.97 -0.99 2.09; Ti -1.19 -1.05 -2.17; Ti 1.05 1.19 2.17; N -1.14 1.12 -2.17; N -1.12 1.14 2.17; Ta 1.03 1.23 -2.20; Ta -1.23 -1.03 2.20; N 3.19 -1.02 -0.01; N 1.02 -3.19 0.01; Ta -1.19 -3.25 0.01; Ta 3.25 1.19 -0.01"}, "path": {"about": "These hops can be repeated without end, with any steps between forms that differ by under 0.35 Å, which are taken to have no barrier and aren't listed. Energies here are r²SCAN's with the quicker settings, which can be 0.1 eV or more off, over form A, which is the lowest. A form with no energy wasn't fully relaxed in DFT, and its shape may be a learned potential's.", "forms": {"A": {"energy, eV": 0.0, "form": "The guest lies 1.83 Å from the nearest site, which is one of N.", "guest's nearest atoms' distances, Å": {"Ta": [1.8, 1.83], "Ti": [1.8, 1.82], "N": [1.99, 2.01, 2.07, 2.08]}}, "B": {"energy, eV": 0.43, "form": "The guest lies 0.94 Å from the nearest site, which is one of N.", "guest's nearest atoms' distances, Å": {"N": [1.03]}}}, "hops": [{"from": "A", "to": "B", "in which": "the guest moves 0.96 Å", "top, eV": 0.79}, {"from": "B", "to": "B", "in which": "the guest moves 1.33 Å", "top, eV": 0.7}, {"from": "B", "to": "A", "in which": "the guest moves 0.96 Å", "top, eV": 0.79}]}, "notes_on_the_results": {"doubts": ["In r²SCAN, vacancies of all its elements, in the crystal's own proportions, cost only -0.56 eV each. So the real crystal is probably full of them, and the ideal one may describe it poorly."]}, "run_times": ["a perfect crystal, relaxed in r²SCAN in VASP, 4 runs (1 to 8 atoms): 60 to 2,772 s each on 32 vCPUs (AMD EPYC, Intel Xeon).", "a perfect crystal, relaxed in PBEsol in VASP, 3 runs (1 to 8 atoms): 65 to 1,221 s each on 32 vCPUs (AMD EPYC, Intel Xeon).", "a perfect crystal, relaxed in RPBE in VASP, 3 runs (1 to 8 atoms): 53 to 1,261 s each on 32 vCPUs (AMD EPYC).", "a perfect crystal, relaxed in r²SCAN+rVV10 in VASP, 3 runs (1 to 8 atoms): 73 to 1,289 s each on 32 vCPUs (AMD EPYC).", "a reference gas, relaxed in r²SCAN in VASP, with its vibrations, 2 runs (2 atoms): 197 to 351 s each on 16 vCPUs (AMD EPYC).", "a reference gas, relaxed in PBEsol in VASP, with its vibrations, 2 runs (2 atoms): 131 to 195 s each on 16 vCPUs (AMD EPYC).", "a reference gas, relaxed in RPBE in VASP, with its vibrations, 2 runs (2 atoms): 90 to 185 s each on 16 vCPUs (AMD EPYC).", "a reference gas, relaxed in r²SCAN+rVV10 in VASP, with its vibrations, 2 runs (2 atoms): 550 to 1,448 s each on 16 vCPUs (AMD EPYC).", "single points in r²SCAN and r²SCAN+rVV10 in VASP, with Bader charges by critic2, and r²SCAN's levels on the fine mesh, 7 runs (128 to 129 atoms): 5,234 to 15,624 s each on 32 vCPUs (AMD EPYC, Intel Xeon).", "a PBEsol single point in VASP, on the coarse mesh, 7 runs (128 to 129 atoms): 862 to 1,125 s each on 16 vCPUs (AMD EPYC).", "a RPBE single point in VASP, on the coarse mesh, 7 runs (128 to 129 atoms): 937 to 1,501 s each on 16 vCPUs (AMD EPYC, Intel Xeon).", "a search for forms and paths with the learned potential PET-OMat-S 1.0, which only proposes structures (129 atoms): 1,423 s on 8 vCPUs (Intel Xeon).", "a search for forms and paths with the learned potential PET-MAD-S 1.6, which only proposes structures (129 atoms): 3,549 s on 8 vCPUs (AMD EPYC).", "the choice of the next runs, with any further paths from the learned potential PET-OMat-S 1.0, 8 runs: 2 to 22 s each on 4 vCPUs (AMD EPYC, Intel Xeon).", "a r²SCAN single point in VASP, to screen a proposed structure, 26 runs (129 atoms): 813 to 1,502 s each on 16 vCPUs (AMD EPYC, Intel Xeon).", "a r²SCAN relaxation in VASP, with the guest's force constants, 4 runs (129 atoms): 4,196 to 8,621 s each on 32 vCPUs (AMD EPYC, Intel Xeon).", "a r²SCAN search for a saddle in VASP, with the guest's force constants and a descent to its ends, 10 runs (129 atoms): 957 to 17,678 s each on 32 vCPUs (AMD EPYC, Intel Xeon).", "a r²SCAN search for a saddle in VASP, from an elastic band, with the guest's force constants and a descent to its ends, 2 runs (129 atoms): 7,951 to 18,410 s each on 32 vCPUs (AMD EPYC).", "PBEsol single points in VASP, with and without spin, 2 runs (129 atoms): 1,873 to 2,014 s each on 16 vCPUs (AMD EPYC, Intel Xeon)."]}